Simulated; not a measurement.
{"formula": "Sc5NiTe2", "space_group": "Pbam", "property": "Bader charges", "method": {"name": "r²SCAN, with Bader's analysis of the density", "program": "our DFT code", "known_error": "In our tests on over 100 crystals, our DFT code's and VASP's mean charges of an element differed by 0.01 e in the median, and by about 0.3 e at most, in perchlorates, where our DFT code's match a calculation with all the electrons."}, "notes": ["Sites are numbered by element in the order of the structure's list, and are given only where an element's atoms differ by 0.05 e or more.", "A Bader charge is not an oxidation state: in a salt it's usually smaller, and in an alloy it also counts how the atoms share the space.", "Our own script averages the atoms' charges, and gives any maximum of the density on a bond between two like atoms of a non-metal or metalloid to those atoms.", "Electrons between the atoms, as in an electride, count as an atom's unless the density has a maximum there.", "The values leave out spin–orbit coupling.", "The remaining notes are on the crystal's structure and ground state.", "r²SCAN can give a metal moments that are too large, or that the real one lacks, and can choose the wrong order."], "values": {"mean_charges_e": {"Sc": 1.28, "Ni": -2.71, "Te": -1.86}, "charges_of_unlike_sites_e": {"Sc1": 1.1, "Sc2": 1.36, "Sc3": 1.3}, "mean_basin_volumes_Å3": {"Sc": 13.9, "Ni": 31.6, "Te": 37.3}}, "structure": {"cell": {"a": 7.353, "b": 11.534, "c": 4.144}, "sites": [["Sc", "2a", 0, 0, 0], ["Sc", "4g", 0.1382, 0.306, 0], ["Sc", "4h", 0.1799, 0.5657, 0.5], ["Ni", "2c", 0, 0.5, 0], ["Te", "4h", 0.0667, 0.826, 0.5]], "relaxed_in": "r²SCAN", "starting_structure": "a calculated one from the Alexandria database"}, "ground_state": {"method": "r²SCAN", "program": "our DFT code", "energy_above_hull_meV_per_atom": 80, "magnetic_order": "antiferromagnetic"}, "run_times": {"this_property": ["Our DFT code, r²SCAN single point with Bader charges (32 atoms, 144 k-points, spin-polarised): 5.3 min on 16 vCPUs (Intel Xeon)."]}}